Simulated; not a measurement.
{"formula": "ZrTi2Ni3PdAs4", "space_group": "Pm", "property": "electric field gradients and quadrupole couplings", "method": {"name": "r²SCAN", "program": "our DFT code", "known_error": "In our tests on 74 crystals, 83 quadrupole couplings of various elements lay typically 10% from the measured ones, and within 25% four times in five, though small ones can be far off."}, "notes": ["The gradients are for atoms at rest. Vzz is the tensor's principal value of largest size. A coupling is the size of eQVzz/h, for the isotope's tabulated quadrupole moment Q (Stone, IAEA, INDC(NDS)-0833, 2021). A site's number counts its element's sites in the structure's order."], "caution": "Some of these results are doubtful; see the notes after them.", "values": {"sites": {"Zr": {"Vzz_1e21_V_per_m2": 5.04, "asymmetry": 0.81, "isotope": "91Zr", "quadrupole_coupling_size_MHz": 21.5, "highest_NQR_line_MHz": 5.86}, "Ti1": {"Vzz_1e21_V_per_m2": -2.07, "asymmetry": 0.03, "isotope": "49Ti", "quadrupole_coupling_size_MHz": 12.3, "highest_NQR_line_MHz": 2.65}, "Ti2": {"Vzz_1e21_V_per_m2": -2.07, "asymmetry": 0.39, "isotope": "49Ti", "quadrupole_coupling_size_MHz": 12.4, "highest_NQR_line_MHz": 2.61}, "Ni1": {"Vzz_1e21_V_per_m2": 1.7, "asymmetry": 0.66, "isotope": "61Ni", "quadrupole_coupling_size_MHz": 6.67, "highest_NQR_line_MHz": 3.57}, "Ni2": {"Vzz_1e21_V_per_m2": 2.49, "asymmetry": 0.24, "isotope": "61Ni", "quadrupole_coupling_size_MHz": 9.74, "highest_NQR_line_MHz": 4.91}, "Ni3": {"Vzz_1e21_V_per_m2": 1.48, "asymmetry": 0.91, "isotope": "61Ni", "quadrupole_coupling_size_MHz": 5.81, "highest_NQR_line_MHz": 3.28}, "Pd": {"Vzz_1e21_V_per_m2": null}, "As1": {"Vzz_1e21_V_per_m2": 8.14, "asymmetry": 0.13, "Vzz_axis": "towards a neighbouring Ni", "isotope": "75As", "quadrupole_coupling_size_MHz": 61.2, "highest_NQR_line_MHz": 30.7}, "As2": {"Vzz_1e21_V_per_m2": 4.99, "asymmetry": 0.89, "Vzz_axis": "at 27° to its shortest bond (to Ni)", "isotope": "75As", "quadrupole_coupling_size_MHz": 37.5, "highest_NQR_line_MHz": 21.1}, "As3": {"Vzz_1e21_V_per_m2": -4.49, "asymmetry": 0.61, "Vzz_axis": "along b", "isotope": "75As", "quadrupole_coupling_size_MHz": 33.7, "highest_NQR_line_MHz": 17.9}, "As4": {"Vzz_1e21_V_per_m2": -11.8, "asymmetry": 0.98, "isotope": "75As", "quadrupole_coupling_size_MHz": 88.7, "highest_NQR_line_MHz": 51.0}}}, "structure": {"cell": {"a": 6.33, "b": 3.763, "c": 7.229, "beta": 89.84}, "sites": [["Zr", "1a", 0, 0, 0], ["Ti", "1b", 0.0678, 0.5, 0.6146], ["Ti", "1b", 0.5521, 0.5, 0.4987], ["Ni", "1a", 0.3766, 0, 0.7428], ["Ni", "1a", 0.9115, 0, 0.3691], ["Ni", "1b", 0.1585, 0.5, 0.2543], ["Pd", "1b", 0.6735, 0.5, 0.8788], ["As", "1a", 0.2869, 0, 0.4173], ["As", "1a", 0.7767, 0, 0.667], ["As", "1b", 0.2881, 0.5, 0.9297], ["As", "1b", 0.7691, 0.5, 0.2117]], "relaxed_in": "r²SCAN", "starting_structure": "a calculated one from the Open Quantum Materials Database"}, "ground_state": {"method": "r²SCAN", "program": "our DFT code", "energy_above_hull_meV_per_atom": 23, "magnetic_order": "none"}, "notes_on_the_results": {"notes": ["In 10²¹ V/m², Vzz comes out as −4.15 (asymmetry 0.59) at Pd. That isn't given as a value, since it's what is left of large parts that cancel, on which our codes have disagreed.", "By Löwdin's projections, As1's p orbital along the axis of Vzz holds 1.26 electrons, and the two across it 1.34 each on average; As2's p orbital along the axis of Vzz holds 1.31 electrons, and the two across it 1.33 each on average; As4's p orbital along the axis of Vzz holds 1.36 electrons, and the two across it 1.25 each on average. These counts move charge from anions to cations, so they compare only between sites with like neighbours, and to about 0.03 electron. In our tests an imbalance of under 0.2 electron followed the gradient poorly.", "The gradient at Ni1, Ni2 and Ni3 is less sure than the known error says. In our repeats of gradients over 0.3 × 10²¹ V/m² that passed our other checks, our DFT code's and VASP's sizes differed by over a quarter at 17 of 48 sites of Ni and 12 of 44 of Ir, against 4% of all others.", "At Zr, Ti1, Ti2, Ni1, Ni2 and Ni3, a coarser mesh of k-points may change the gradient by up to a quarter, or by 0.04 × 10²¹ V/m² where it is small.", "Where the asymmetry is near 1, Vzz's sign and axis say little."]}, "run_times": {"this_property": ["Our DFT code, r²SCAN single point with electric field gradients, 2 runs (11 atoms): 31 s (512 k-points) and 53 s (1,080 k-points) on 16 vCPUs (AMD EPYC).", "Our DFT code, r²SCAN single point (11 atoms, 512 k-points): 34 s on 16 vCPUs (AMD EPYC).", "Together these used 31 vCPU-minutes."]}}